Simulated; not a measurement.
{"material": "amorphous Zr₄₇Al₃₁Hf₁₁Y₁₁ oxide", "nominal_atomic_percent": {"Al": 11.11, "Hf": 3.94, "O": 64.16, "Y": 3.94, "Zr": 16.85}, "how_its_cells_were_made": "The learned potential PET-MAD-S 1.6 cooled 6 melts of about 101 atoms (starting temperature 3400 to 4400 K) at 75 to 96 K/ps, with its pressure corrected to DFT's, to 45% of their starting temperature, and then to 300 K in a few ps. VASP, in r²SCAN+rVV10 without spin, then relaxed each glass's atoms and volume at 0 K. Springs kept the hot anions from pairing. So fast a quench leaves more disorder than a real glass has, and the composition may really crystallise or unmix.", "cell": "Number 1 of 6. One cell's values scatter about the glass's.", "atoms_in_the_cell": {"Al": 12, "Hf": 4, "O": 66, "Y": 4, "Zr": 17}, "structure": {"method": "A learned potential's quench, last relaxed in r²SCAN+rVV10 by our DFT code.", "cubic_cell_side_angstrom": 10.957, "positions_angstrom": {"Al": [[10.91, 10.5, 5.53], [3.2, 7.5, 9.83], [1.52, 5.21, 8.21], [3.68, 1.36, 8.0], [8.27, 5.15, 0.37], [4.71, 5.34, 7.46], [2.62, 9.77, 1.12], [0.98, 9.21, 3.23], [0.65, 2.33, 7.16], [9.57, 7.33, 4.72], [9.26, 10.71, 10.44], [2.82, 6.77, 1.94]], "Hf": [[4.94, 8.94, 7.75], [6.97, 8.28, 10.37], [6.25, 2.8, 5.88], [0.87, 5.56, 5.04]], "O": [[8.52, 1.33, 9.85], [1.81, 9.9, 4.73], [3.72, 9.41, 6.22], [6.11, 1.84, 0.31], [6.78, 2.92, 3.97], [0.44, 1.24, 5.65], [6.48, 5.88, 3.6], [0.38, 7.7, 4.72], [9.89, 1.91, 7.67], [7.99, 3.68, 10.42], [3.75, 6.55, 0.39], [6.04, 7.93, 1.36], [1.02, 3.7, 5.97], [6.14, 4.95, 8.42], [3.31, 4.84, 8.41], [6.23, 10.15, 10.31], [4.07, 5.94, 2.82], [7.85, 7.58, 8.65], [2.98, 1.71, 3.96], [4.3, 2.25, 9.38], [4.88, 4.54, 5.89], [4.92, 4.37, 0.15], [2.59, 0.34, 10.83], [7.11, 6.3, 10.86], [10.38, 2.75, 0.21], [0.46, 2.11, 2.47], [8.67, 10.06, 8.88], [5.1, 6.97, 6.82], [1.89, 3.21, 0.56], [9.94, 5.5, 0.57], [1.75, 6.15, 9.73], [4.47, 1.59, 6.44], [10.42, 10.19, 3.85], [4.29, 10.31, 1.4], [1.51, 5.79, 1.32], [5.23, 10.83, 4.19], [2.73, 6.61, 5.02], [10.82, 8.3, 2.06], [1.01, 6.31, 6.97], [8.93, 7.23, 6.37], [6.56, 9.9, 7.17], [4.06, 10.68, 8.67], [2.79, 8.18, 8.18], [0.03, 0.1, 10.11], [8.46, 8.34, 3.85], [9.23, 4.95, 8.52], [8.75, 9.0, 0.28], [1.96, 1.24, 7.8], [2.21, 8.67, 10.74], [7.44, 1.15, 5.83], [10.85, 8.35, 9.19], [7.32, 10.39, 2.71], [9.83, 5.61, 4.39], [2.57, 8.42, 2.45], [9.23, 10.23, 6.32], [5.51, 8.26, 4.29], [0.71, 3.65, 8.58], [1.28, 4.39, 3.47], [7.63, 4.42, 5.96], [0.56, 9.5, 6.95], [1.31, 10.55, 1.98], [9.5, 0.37, 1.22], [6.79, 2.36, 7.98], [9.38, 3.55, 2.64], [4.98, 7.91, 9.51], [7.31, 4.55, 1.73]], "Y": [[0.15, 7.34, 0.1], [8.17, 2.13, 1.25], [7.29, 10.01, 5.1], [1.61, 10.1, 8.97]], "Zr": [[0.85, 1.16, 0.72], [4.85, 6.4, 4.72], [1.25, 2.44, 4.21], [2.03, 8.21, 6.2], [7.98, 4.48, 3.8], [5.72, 5.88, 1.52], [9.71, 3.11, 9.31], [7.86, 5.79, 7.53], [5.59, 9.42, 2.65], [9.55, 8.66, 7.78], [6.07, 3.25, 9.73], [3.61, 0.21, 5.1], [4.77, 0.45, 10.64], [0.2, 4.12, 1.68], [2.96, 4.63, 10.68], [9.2, 9.54, 2.32], [8.11, 0.72, 7.72]]}}, "density": {"method": "The volume that VASP's r²SCAN+rVV10 gave after the learned potential's quench.", "known_error": "It was 4% from the measured density (root mean square) in 45 oxide glasses and dense films.", "g_per_cm3": 5.05}, "thermal_conductivity": {"method": "Calculated by the harmonic theory of Allen and Feldman, in r²SCAN+rVV10 without spin, by our plane-wave PAW DFT code. That relaxed the cell's atoms again at its volume, to 0.003 eV/Å, and found its force constants by perturbation theory, at 500 eV and Γ. They were interpolated to 4×4×4 wavevectors, with the long-ranged forces of the Born charges. A mode's diffusivity sums its couplings to the others by the heat flux, and we gave that sum's delta function a Gaussian's standard deviation of 1.2 meV, which is four spacings of the lower half of the modes. The modes have Bose–Einstein statistics, and the structure is frozen at every temperature. Anharmonicity, the long free paths of sound waves, any electrons' heat and a film's interfaces are left out.", "known_error": "It usually reads low, and it failed its check on films. For about 55 bulk oxide glasses at room temperature, it gave a median 0.8 of the measured value, and 0.65 to 1.1 for eight in ten. About a quarter of those were measured as diffusivities, which we multiplied by our own heat capacities. For 19 oxide and nitride films the median was 0.8 too, but that range was 0.5 to 1.6, and it predicted the changes between one laboratory's films no better than assuming none. In–Zn and In–Ga–Zn oxides read 0.45 to 0.75, and no oxide of Hf or Zr could be checked. Other temperatures are nearly unchecked, and the cold values can be much lower still, as Si₃N₄'s was at 100 K.", "at_300_k_w_per_m_k": 0.908, "along_x_y_and_z_at_300_k_w_per_m_k": [0.873, 0.92, 0.929], "by_temperature_w_per_m_k": {"100 K": 0.415, "150 K": 0.599, "200 K": 0.736, "250 K": 0.836, "300 K": 0.908, "400 K": 0.999, "500 K": 1.05, "600 K": 1.08}}, "dielectric_response": {"method": "Perturbation theory in r²SCAN+rVV10 by our DFT code, on a shifted 2×2×2 mesh, with the ions' part from the harmonic modes at Γ. One soft mode can dominate that part in a cell.", "known_error": "These weren't themselves checked against measurements. In 356 oxide cells both constants were a median 2% above those of a method in VASP, whose static constant erred by about 25% against measured oxides. That one was 1.6 to 1.8 times too high for five of nine films with much La or Zr, and only 0.4 to 0.6 of the four highest measured constants, those of Nb₂O₅, SrTa₂O₆, LaLuO₃ and a bismuth borate.", "electronic_dielectric_constant": 3.85, "static_dielectric_constant": 15.4, "mean_born_charges_e": {"Al": 2.87, "Hf": 4.96, "O": -2.31, "Y": 3.86, "Zr": 4.88}}, "run_times": ["r²SCAN+rVV10 relaxation, perturbation theory with a field and Allen–Feldman sums in our DFT code (103 atoms): 550 s on 16 vCPUs (AMD EPYC)."]}